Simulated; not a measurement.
{"property": "core-level binding energies and their shifts (XPS)", "surface": "bare Mo(110)", "species": "NF3 (nitrogen trifluoride), after a reaction on the surface. It is split into N (bonded to the surface's Mo) and 3 × F (bonded to the surface's Mo). Within the adsorbate 3 F–N bonds opened.", "structure_from": "r²SCAN+rVV10 in our DFT code relaxed it, after a search with a learned potential. That search was for the whole adsorbate and met this product on the way, so other products may lie lower, and the barrier to it wasn't calculated. In that functional it lies at -12.87 eV from the clean slab and the free adsorbate.", "series": ["Core levels of the products of the adsorption of fluorinating gases on bare Mo(110), changing the gas", "Core levels of the products of the adsorption of the compounds MF3 on bare Mo(110), changing the central atom M", "Core levels of the products of the adsorption of NF3 on the close-packed faces of bare metals, changing the metal", "Core levels of the products of the adsorption of NF3 on the metals, nitrides and oxides that meet in selective deposition, changing the surface"], "slab": "The slab was cut from the bulk crystal, with 4 atomic layers. The lowest 2 are held at the bulk's places. Here its cell has 64 Mo, N and 3 F in all, on 1.12 nm², which makes 0.89 of the added species per nm².", "definition": "A binding energy is the energy that takes one electron out of that atom's core shell, with the other electrons relaxed and the nuclei held, as in the main line of an X-ray photoelectron spectrum (XPS). It counts from the Fermi level. For a shift from a gas, the clean face's work function is added. A shift is this line less the other, so that a positive one is a higher binding energy. Its initial-state part is the change in the depth of the shell's Kohn–Sham level without a hole, and its final-state part is the rest, which is negative where the hole is better screened. Satellites, multiplets and vibrations are left out.", "method": "Plane-wave PAW DFT in VASP 6.6.1, in r²SCAN, RPBE and PBEsol, all on that one structure, with a cutoff of 450 eV, real-space projectors, Gaussian smearing of 0.15 eV, a Γ-centred 3×3 mesh, and the Coulomb kernel cut off across the vacuum. The PAW files are Mo_sv, N_GW and F. Each energy is the difference of two self-consistent total energies, with and without the hole (ΔSCF). The hole is spherical and has no spin, and the rest of the core is frozen. The runs have no spin. The electron goes to the Fermi level. Our own classical correction, for a charge and its mirror image with the calculated dipole, takes out the repulsion of the hole's periodic images. Charges are Bader's, from critic2, and count the hole's own. They're only a rough guide to a shift, since a hole makes its atom's basin swell, and the border between two atoms of one element moves easily. So a species' gain of Bader electrons overstates what the hole draws from the slab, most of all where its atom is bonded to the surface. A bond here is a distance within about 0.4 Å of the sum of two covalent radii.", "scale": "The calculation gives only differences, so each functional is made to match one measured line of each element, which no shift depends on: F 1s at 694.31 eV in HF gas (as given by Beach, 1985); N 1s at 405.52 eV in NH3 gas (as given by Jana and Herbert, 2023); Mo 3d5/2 at 227.9 eV from the Fermi level in molybdenum (as given by the X-Ray Data Booklet).", "known_errors": "Our lab check was on faces of metals, clean and with atoms or small molecules. r²SCAN missed 19 measured shifts of the substrate's own top atoms by 0.07 eV on average, or 20% of their mean size (RPBE by 0.06 eV and PBEsol by 0.06 eV), and by 0.1 at most, and had the right sign in 15 of the 15 of 0.2 eV or more. It missed 34 binding energies by 0.20 eV on average, or 0.05% (RPBE by 0.26 eV and PBEsol by 0.27 eV), and by 0.7 at most. In a change of those from one species or surface to another it missed by 0.29 eV, or 23% of the changes' mean size. That met our own marks. It had no case like this one, with such a species on this sort of substrate, so these values' errors may be larger. On the molecules by which we chose the PAW files, r²SCAN's shifts differed on average from those of all-electron PySCF, whose whole core relaxes, by 0.03 eV for F (3%; 8 molecules; 0.01 eV in the final-state part alone), 0.04 eV for N (1%; 8 molecules; 0.02 eV in the final-state part alone) and 0.17 eV for Mo (3%; 4 molecules; 0.04 eV in the final-state part alone). In tests on Al, Cu or Ru, a line moved by 0.02 eV on average and 0.07 at most with the holes twice as far apart, at the same coverage (6 holes, in PBEsol); by 0.01 eV on average and 0.02 at most with a finer k-mesh (6 holes, in PBEsol); by 0.04 eV on average and 0.14 at most with a cutoff of 600 eV and exact projectors (6 holes, in r²SCAN). At the top of a tall species the holes' distance moved one by 0.11 eV. No thicker slab of a metal was tested. No shift of a surface species from a free molecule was checked against measurements, and such a one also has the error of the face's vacuum level. The lines are for this coverage, and include the field of the species in the other cells. In three PBEsol tests outside metals, a quarter of the coverage moved a line by 0.14 to 0.37 eV, or 14 to 27% of the species' change to the vacuum level. A line also depends on its structure: bonds 0.02 Å shorter moved one molecule's Hf 4f by 0.22 eV.", "substrate": {"about": "Its own lines are of a hole in a supercell of 64 atoms of the bulk crystal, at the slab's calculated lattice. The scales' crystals have lattices of their own, so even a pure metal's line can differ a little from the one that sets its scale.", "binding_energy_eV": {"Mo 3d5/2": {"r²SCAN": 227.9, "RPBE": 227.9, "PBEsol": 227.9}}, "clean_face's_work_function_eV": {"r²SCAN": 4.63, "RPBE": 4.45, "PBEsol": 4.74}, "work_function_with_the_species_in_r²SCAN_eV": 4.76}, "lines": [{"line": "F 1s", "atom": "F1", "which_is": "F, bonded to 3 Mo of the surface", "atoms_like_it_with_itself": 3, "bond_lengths_ang": {"surface Mo": [2.13, 2.24, 2.32]}, "height_over_the_clean_face's_outermost_heavy_atom_ang": 1.5, "binding_energy_eV": {"r²SCAN": 684.73, "RPBE": 684.68, "PBEsol": 684.8}, "shifts": [{"from": "free NF3's F bonded to N", "eV": {"r²SCAN": -5.43, "RPBE": -5.47, "PBEsol": -5.23}, "initial-state_part_in_r²SCAN_eV": -1.55, "final-state_part_in_r²SCAN_eV": -3.88}], "in_r²SCAN": {"bader_charge_without_and_with_the_hole_e": [-0.74, -0.08], "species'_gain_of_bader_electrons_with_the_hole": 0.38, "range_of_the_like_atoms'_initial-state_shifts_from_this_one_eV": [-0.06, 0.04], "correction_for_the_hole's_images_already_included_eV": 0.0}}, {"line": "N 1s", "atom": "N2", "which_is": "N, bonded to 4 Mo of the surface", "atoms_like_it_with_itself": 1, "bond_lengths_ang": {"surface Mo": [1.94, 1.95, 2.38, 2.4]}, "height_over_the_clean_face's_outermost_heavy_atom_ang": 1.1, "binding_energy_eV": {"r²SCAN": 396.59, "RPBE": 396.69, "PBEsol": 396.92}, "shifts": [{"from": "free NF3's N bonded to 3 F", "eV": {"r²SCAN": -12.98, "RPBE": -12.74, "PBEsol": -12.47}, "initial-state_part_in_r²SCAN_eV": -7.26, "final-state_part_in_r²SCAN_eV": -5.72}], "in_r²SCAN": {"bader_charge_without_and_with_the_hole_e": [-1.24, -1.16], "species'_gain_of_bader_electrons_with_the_hole": 0.93, "correction_for_the_hole's_images_already_included_eV": 0.0}}, {"line": "Mo 3d5/2", "atom": "Mo3", "which_is": "surface Mo bonded to 10 Mo, and to 2 F and N of the species", "atoms_like_it_with_itself": 1, "bond_lengths_ang": {"Mo": "2.66 to 3.20", "species F": [2.24, 2.28], "species N": [2.38]}, "height_over_the_clean_face's_outermost_heavy_atom_ang": 0.1, "binding_energy_eV": {"r²SCAN": 228.14, "RPBE": 228.1, "PBEsol": 228.13}, "shifts": [{"from": "the substrate's own line", "eV": {"r²SCAN": 0.24, "RPBE": 0.21, "PBEsol": 0.23}, "initial-state_part_in_r²SCAN_eV": 0.51, "final-state_part_in_r²SCAN_eV": -0.27}], "in_r²SCAN": {"bader_charge_without_and_with_the_hole_e": [0.58, 0.17], "correction_for_the_hole's_images_already_included_eV": 0.0}}, {"line": "Mo 3d5/2", "atom": "Mo4", "which_is": "surface Mo bonded to 10 Mo, and to F and N of the species", "atoms_like_it_with_itself": 1, "bond_lengths_ang": {"Mo": "2.64 to 3.18", "species F": [2.26], "species N": [2.4]}, "height_over_the_clean_face's_outermost_heavy_atom_ang": 0.1, "binding_energy_eV": {"r²SCAN": 228.0, "RPBE": 227.96, "PBEsol": 227.98}, "shifts": [{"from": "the substrate's own line", "eV": {"r²SCAN": 0.1, "RPBE": 0.07, "PBEsol": 0.08}, "initial-state_part_in_r²SCAN_eV": 0.33, "final-state_part_in_r²SCAN_eV": -0.23}], "in_r²SCAN": {"bader_charge_without_and_with_the_hole_e": [0.37, -0.04], "correction_for_the_hole's_images_already_included_eV": 0.0}}, {"line": "Mo 3d5/2", "atom": "Mo5", "which_is": "surface Mo bonded to 10 Mo, and to N of the species", "atoms_like_it_with_itself": 2, "bond_lengths_ang": {"Mo": "2.66 to 3.17", "species N": [1.94]}, "height_over_the_clean_face's_outermost_heavy_atom_ang": 0.0, "binding_energy_eV": {"r²SCAN": 227.93, "RPBE": 227.89, "PBEsol": 227.88}, "shifts": [{"from": "the substrate's own line", "eV": {"r²SCAN": 0.03, "RPBE": 0.0, "PBEsol": -0.01}, "initial-state_part_in_r²SCAN_eV": 0.09, "final-state_part_in_r²SCAN_eV": -0.06}], "in_r²SCAN": {"bader_charge_without_and_with_the_hole_e": [0.41, -0.04], "range_of_the_like_atoms'_initial-state_shifts_from_this_one_eV": [0.0, 0.06], "correction_for_the_hole's_images_already_included_eV": 0.0}}, {"line": "Mo 3d5/2", "atom": "Mo6", "which_is": "surface Mo bonded to 10 Mo, and to F of the species", "atoms_like_it_with_itself": 6, "bond_lengths_ang": {"Mo": "2.63 to 3.15", "species F": [2.12]}, "height_over_the_clean_face's_outermost_heavy_atom_ang": 0.0, "binding_energy_eV": {"r²SCAN": 227.83, "RPBE": 227.81, "PBEsol": 227.82}, "shifts": [{"from": "the substrate's own line", "eV": {"r²SCAN": -0.07, "RPBE": -0.08, "PBEsol": -0.07}, "initial-state_part_in_r²SCAN_eV": 0.05, "final-state_part_in_r²SCAN_eV": -0.12}], "in_r²SCAN": {"bader_charge_without_and_with_the_hole_e": [0.2, -0.22], "range_of_the_like_atoms'_initial-state_shifts_from_this_one_eV": [-0.01, 0.08], "correction_for_the_hole's_images_already_included_eV": 0.0}}], "agreement_of_the_functionals": {"shifts_whose_sign_they_agree_on": 3, "shifts_whose_sign_they_disagree_on": 0, "other_shifts_within_0.1_eV_of_zero_in_one_or_more": 3, "their_mean_span": "0.15 eV, or 5% of the shifts' mean size"}, "clean_face's_top_atoms'_binding_energies_in_r²SCAN_eV": ["Mo bonded to 10 Mo, 0.0 Å deep: 227.71", "Mo bonded to 14 Mo, 2.1 Å deep: 228.03"], "structure": {"about": "In Å, with z along the outward normal. The atoms with lines are numbered, and the rest of the species and the slab's nearest atoms follow.", "cell_ang": [[10.891, 0.0, 0.0], [-3.63, 10.268, 0.0], [0.0, 0.0, 19.0]], "atoms": ["F1 0.00 0.00 0.00", "N2 -1.58 3.04 -0.37", "Mo3 0.16 1.77 -1.37", "Mo4 -3.38 4.25 -1.39", "Mo5 -0.64 4.30 -1.50", "Mo6 3.03 1.68 -1.49", "F -3.09 6.02 -0.01", "F 1.81 2.55 0.00", "Mo -2.53 1.75 -1.49", "Mo 1.22 -0.87 -1.51", "Mo -4.36 6.88 -1.50", "Mo -1.54 6.85 -1.47", "Mo 2.03 4.30 -1.48", "Mo -1.59 -0.82 -1.48", "Mo 2.04 0.46 -3.60", "Mo 3.85 -0.83 -1.51", "Mo 5.67 1.74 -1.52", "Mo 3.87 3.01 -3.63", "Mo -1.57 3.00 -3.67", "Mo 0.27 5.60 -3.68", "Mo -6.08 4.28 -1.52", "Mo -2.46 5.57 -3.62", "Mo -0.67 0.44 -3.62", "Mo -4.29 2.99 -3.65", "Mo 1.16 3.02 -3.63", "Mo 4.78 0.43 -3.66", "Mo 1.13 6.83 -1.53", "Mo -5.18 5.57 -3.62"]}, "run_times": ["the ground state of a slab in VASP, in PBEsol and then RPBE and then r²SCAN (68 atoms): 2,606 s on 16 vCPUs (AMD EPYC).", "a core hole of a slab in VASP, in PBEsol and then RPBE and then r²SCAN, 6 runs (68 atoms): 2,362 to 4,227 s each on 16 vCPUs (AMD EPYC, Intel Xeon)."]}